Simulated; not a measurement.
{"formula": "SrTiGeO5", "space_group": "C2/c", "property": "dielectric response", "method": {"name": "r²SCAN perturbation theory, at 0 K", "program": "dft"}, "notes": ["The indices and the reflectance, at normal incidence, hold well below the gap and above the vibrations, and the polarisability is by Clausius and Mossotti's relation. A single permittivity is a mean over directions, and the single index and the reflectance follow from the mean electronic permittivity. The principal indices are listed lowest first, and the birefringence is their spread.", "Tensors have x along a and y in the plane of a and b, and a Born tensor is that of the atom at its site's listed position, with a row for each direction of the field. An element's sites are numbered in the structure's order.", "The listed frequencies are harmonic, at Γ and transverse, with each degenerate set given once, and a negative one is imaginary. Stability away from Γ wasn't calculated.", "The remaining notes are on the crystal's structure and ground state.", "In a wide-gap oxide of Ti, V, Nb, Ta, Mo or W, the gap in r²SCAN is typically 0 to 15% below the measured edge of absorption, by our tests."], "caution": "Some of these results are doubtful; see the notes after them.", "structure": {"cell": {"a": 6.797, "b": 9.082, "c": 7.203, "beta": 113.32}, "sites": [["Sr", "4e", 0, 0.329, 0.25], ["Ti", "4a", 0, 0, 0], ["Ge", "4e", 0, 0.6863, 0.25], ["O", "4e", 0, 0.0583, 0.25], ["O", "8f", 0.0982, 0.2051, 0.6036], ["O", "8f", 0.1943, 0.433, 0.9165]], "relaxed_in": "r²SCAN", "starting_structure": "a guess, made by putting other elements into a known structure and scaling its cell"}, "values": {"static_permittivity": null, "electronic_permittivity": 4.32, "ionic_permittivity": null, "refractive_index": 2.08, "principal_refractive_indices": [1.996, 2.016, 2.215], "birefringence": 0.218, "reflectance_below_the_gap": 0.123, "electronic_polarisability_Å3_per_formula_unit": 12.8, "static_permittivity_tensor": null, "electronic_permittivity_tensor": [[4.06, 0, -0.26], [0, 4.07, 0], [-0.26, 0, 4.83]], "born_charges_e": [{"site": "Sr", "mean": 2.51, "tensor": [[2.55, 0, 0.14], [0, 2.67, 0], [0.14, 0, 2.29]]}, {"site": "Ti", "mean": 6.36, "tensor": [[5.72, 0.2, -1.48], [0.66, 5.11, 0.04], [-0.65, 1.0, 8.26]]}, {"site": "Ge", "mean": 3.68, "tensor": [[3.45, 0, 0.78], [0, 4.07, 0], [-0.14, 0, 3.53]]}, {"site": "O1", "mean": -3.29, "tensor": [[-2.01, 0, 2.04], [0, -1.79, 0], [1.99, 0, -6.06]]}, {"site": "O2", "mean": -2.27, "tensor": [[-1.84, 0.24, 0.14], [0.14, -2.9, -0.73], [0.15, -0.77, -2.07]]}, {"site": "O3", "mean": -2.36, "tensor": [[-3.01, -0.76, -0.88], [-0.85, -2.13, -0.38], [-0.82, -0.44, -1.94]]}], "infrared_active_frequencies_cm-1": [-106, 91, 159, 161, 182, 208, 227, 252, 258, 274, 294, 319, 325, 350, 386, 403, 413, 436, 459, 560, 664, 689, 720, 792], "permittivity_that_each_adds": null, "other_optical_frequencies_cm-1": [70, 107, 137, 160, 211, 212, 243, 263, 288, 327, 340, 382, 424, 434, 459, 485, 667, 697, 716, 814, 867], "highest_polar_longitudinal_frequency_cm-1": 838}, "ground_state": {"method": "r²SCAN", "program": "dft", "energy_above_hull_meV_per_atom": 0, "magnetic_order": "none"}, "notes_on_the_results": {"notes": ["The static permittivity is too unsure to count as a result. A vibration at Γ is imaginary, at 106i cm⁻¹, so in r²SCAN the crystal would distort, unless zero-point motion or heat holds it. The ions' response holds only at a minimum. Moving the atoms along the vibration at 106i cm⁻¹ would lower the space group to Cc. From the electrons and the real vibrations alone, the static permittivity would be 16.4 along b, and from 20.5 to 22.7 in the plane of a and c, with a mean of 19.9. That leaves out a polar vibration that came out imaginary or at zero, so a real crystal's value may be far higher for a field along that vibration's dipole.", "The lowest optical vibration's kinetic energy is 77% Ti and 18% O, and the highest one's 94% O.", "The structure's symmetry forbids piezoelectricity."], "on_the_method": {"known_error": "In our tests against measurements, in r²SCAN, electronic permittivities under 5, in transition metals' compounds, were typically 10% off (4 crystals)."}}, "run_times": {"this_property": ["r²SCAN DFPT Γ-point phonons, permittivity and Born charges with their ground state (16 atoms, 48 k-points, further k-points of its own for the field's response): 50 s on 16 vCPUs (Intel Xeon)."]}}